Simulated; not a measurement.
{"formula": "BaAu2Zn4", "space_group": "Pnma", "property": "relaxed structure and formation energy", "method": {"name": "r²SCAN", "program": "our DFT code", "known_error": "On alloys and other crystals with few anions or none in our tests, it missed measured formation enthalpies by 0.05 eV per atom and volumes by 1.5% on average. Its competing phases and elements may have used any of our builds. Put on one zero, their energies agreed within 0.13 meV per atom in nine of ten, but about one magnetic run in fifty ended in another state."}, "notes": ["The values with spin–orbit coupling rest on a further run, with no atom moved. All the others leave it out. In our tests on six compounds, our DFT code and VASP differed by 0.01 eV per atom on average in the coupling's effect on the formation energy.", "The hull is built from a list of measured and predicted phases of these elements, in the same method. Most of those were relaxed by a learned potential and then loosely by DFT, which in a few left the potential's cell as it was.", "In our tests the cohesive energies of 22 transition metals missed by 0.4 eV per atom on average, and a compound carries its elements' errors in proportion.", "The states at the Fermi level are averaged over about 0.1 eV.", "A label such as Au1 counts that element's sites, in the structure's order.", "The formation energy is relative to bcc Ba, fcc Au and hcp Zn.", "Our list of phases has no other structure of this formula, so none was compared."], "values": {"formation_energy_eV_per_atom": -0.397, "energy_above_hull_meV_per_atom": 45, "cohesive_energy_eV_per_atom": 2.51, "band_gap_eV": 0.0, "states_at_fermi_level_per_eV_per_atom": 0.37, "unenhanced_sommerfeld_coefficient_mJ_per_K2_per_mol_of_atoms": 0.87, "density_g_per_cm3": 9.15, "volume_Å3_per_atom": 20.56, "magnetic_order": "none", "formation_energy_with_spin_orbit_eV_per_atom": -0.409, "band_gap_with_spin_orbit_eV": 0.0, "states_at_fermi_level_with_spin_orbit_per_eV_per_atom": 0.38, "dimensions_of_bonding": 3, "is_polar": false, "nearest_neighbours_Å": {"Au–Zn": 2.56, "Zn–Zn": 2.61, "Ba–Au": 3.41}, "neighbours": {"Ba": "5 Au (2 at 3.41, 2 at 3.44 and 1 at 3.56 Å) and 10 Zn at 3.47 to 3.63 Å", "Au1": "7 Zn at 2.56 to 2.72 Å and 2 Ba at 3.41 Å", "Au2": "7 Zn at 2.68 to 2.78 Å and 3 Ba (2 at 3.44 and 1 at 3.56 Å)", "Zn1": "4 Au (1 at 2.56, 1 at 2.69 and 2 at 2.71 Å), 7 Zn at 2.75 to 3.35 Å and 1 Ba at 3.61 Å", "Zn2": "6 Zn at 2.61 to 3.35 Å, 3 Au (1 at 2.64 and 2 at 2.67 Å) and 3 Ba (2 at 3.55 and 1 at 3.57 Å)", "Zn3": "4 Au (1 at 2.67, 1 at 2.69 and 2 at 2.72 Å), 5 Zn (1 at 2.75, 2 at 3.02 and 2 at 3.05 Å) and 3 Ba (2 at 3.62 and 1 at 3.63 Å) [1 more Zn at 3.57 Å]", "Zn4": "4 Zn (1 at 2.61, 2 at 2.75 and 1 at 2.76 Å), 3 Au (2 at 2.68 and 1 at 2.78 Å) and 3 Ba (2 at 3.47 and 1 at 3.63 Å) [1 more Zn at 3.57 Å]"}, "shortest_distances_of_other_pairs_Å": {"Au–Au": 3.78}, "lowest_mixture_of_other_formulas": [{"formula": "Ba2Au5Zn5", "space_group": "Amm2", "share_of_atoms": 0.429, "formation_energy_eV_per_atom": -0.537, "structure_is_by_analogy": true}, {"formula": "BaAu2Zn3", "space_group": "Cmcm", "share_of_atoms": 0.321, "formation_energy_eV_per_atom": -0.493, "structure_is_from": "our own calculations"}, {"formula": "BaZn13", "space_group": "Fm-3c", "share_of_atoms": 0.25, "formation_energy_eV_per_atom": -0.216, "structure_is_from": "the Materials Project"}], "energy_above_that_mixture_meV_per_atom": 45}, "structure": {"cell": {"a": 17.29, "b": 4.4, "c": 7.569}, "sites": [["Ba", "4c", 0.1108, 0.25, 0.0097], ["Au", "4c", 0.2385, 0.25, 0.5244], ["Au", "4c", 0.4622, 0.25, 0.8161], ["Zn", "4c", 0.0912, 0.25, 0.4848], ["Zn", "4c", 0.2991, 0.25, 0.2041], ["Zn", "4c", 0.3073, 0.25, 0.8408], ["Zn", "4c", 0.4495, 0.25, 0.1824]], "relaxed_in": "r²SCAN", "before_relaxation": {"source": "a calculated one from the Alexandria database", "space_group": "Pnma", "cell": {"a": 17.61, "b": 4.457, "c": 7.619}, "sites": [["Ba", "4c", 0.1117, 0.25, 0.0096], ["Au", "4c", 0.2392, 0.25, 0.5229], ["Au", "4c", 0.4616, 0.25, 0.8134], ["Zn", "4c", 0.0917, 0.25, 0.4888], ["Zn", "4c", 0.3003, 0.25, 0.2035], ["Zn", "4c", 0.3074, 0.25, 0.839], ["Zn", "4c", 0.451, 0.25, 0.1867]]}}, "notes_on_the_results": {"notes": ["DFT reaches this structure both by itself and after a learned potential has taken the relaxation's first steps. No distortion of lower symmetry was looked for, except any that an order of spins or orbitals brings, so the crystal may be unstable against one.", "No lower state came from starting with parallel spins."]}, "run_times": {"relaxation_and_ground_state": ["The learned potential PET-MAD, first guess at the structure, which DFT may not use (28 atoms): 15 s on 4 vCPUs (AMD EPYC).", "Our DFT code, r²SCAN single point, 2 runs (28 atoms, spin-polarised): 72 s (16 k-points) and 72 s (18 k-points) on 4 vCPUs (Intel Xeon).", "Our DFT code, r²SCAN single point, 4 runs (28 atoms): from 18 s (56 k-points, light settings) to 28 s (160 k-points) on 16 vCPUs (Intel Xeon), summing to 98 s.", "Our DFT code, r²SCAN relaxation, 3 runs (28 atoms): from 16 s (24 k-points, 4 steps) to 88 s (160 k-points, 4 steps) on 16 vCPUs (Intel Xeon), summing to 2.7 min.", "Our DFT code, r²SCAN single point with band energies (28 atoms, 84 k-points, bands at 108 k-points): 70 s on 16 vCPUs (Intel Xeon).", "Our DFT code, r²SCAN single point with density of states (28 atoms, 32 k-points, 256-point k-mesh for the density of states): 96 s on 16 vCPUs (Intel Xeon).", "Our DFT code, r²SCAN+SOC single point with density of states (28 atoms, 32 k-points, 256-point k-mesh for the density of states): 2.6 min on 16 vCPUs (Intel Xeon).", "Together these used 2.7 vCPU-hours."]}}